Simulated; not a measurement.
{"formula": "BaNiSb", "space_group": "P2_13", "property": "Bader charges", "method": {"name": "r²SCAN+rVV10, with Bader's analysis of the density", "program": "our DFT code", "known_error": "In our tests on over 100 crystals, our DFT code's and VASP's mean charges of an element differed by 0.01 e in the median, and by about 0.3 e at most, in perchlorates, where our DFT code's match a calculation with all the electrons."}, "notes": ["A Bader charge is not an oxidation state: in a salt it's usually smaller, and in an alloy it also counts how the atoms share the space.", "Our own script averages the atoms' charges, and gives any maximum of the density on a bond between two like atoms of a non-metal or metalloid to those atoms.", "Electrons between the atoms, as in an electride, count as an atom's unless the density has a maximum there.", "The values leave out spin–orbit coupling."], "structure": {"cell": {"a": 6.871}, "sites": [["Ba", "4a", 0.1117, 0.1117, 0.1117], ["Ni", "4a", 0.8445, 0.8445, 0.8445], ["Sb", "4a", 0.4106, 0.4106, 0.4106]], "relaxed_in": "r²SCAN+rVV10", "starting_structure": "a calculated one from the Alexandria database"}, "values": {"mean_charges_e": {"Ba": 1.23, "Ni": -0.47, "Sb": -0.76}, "mean_basin_volumes_Å3": {"Ba": 28.3, "Ni": 19.6, "Sb": 33.2}}, "ground_state": {"method": "r²SCAN+rVV10", "program": "our DFT code", "energy_above_hull_meV_per_atom": 112, "magnetic_order": "none"}, "run_times": {"this_property": ["Our DFT code, r²SCAN+rVV10 single point with Bader charges (12 atoms, 250 k-points): 91 s on 4 vCPUs (Intel Xeon)."]}}